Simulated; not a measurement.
{"formula": "InTi2I6", "space_group": "C2", "property": "effective masses", "method": {"name": "r²SCAN+U+rVV10 without spin–orbit coupling or phonons, as the bare bands' conductivity masses, averaged over each edge's carriers at 300 K", "program": "The DFT code and BoltzTraP2 26.3.1"}, "notes": ["A carrier's mass is the harmonic mean over directions.", "The distance to the next band is the least at one k-point, among the states within 0.1 eV of the edge.", "A density-of-states mass is that of one band with both spins which would hold as many carriers.", "The moments are held in their order, which a real crystal may have lost at 300 K. Another order, even of nearly the same energy, can halve or double a heavy mass.", "These masses can depend strongly on the U, and with the same U two codes differed by a quarter in one of our tests. Real carriers in such a crystal may hop as small polarons, which are left out.", "Coordinates of k are in the reciprocal axes of the conventional cell.", "The remaining notes are on the crystal's structure and ground state.", "The crystal's structure is within 0.1 Å of space group P312.", "In our tests on five chlorides and bromides, the gap in r²SCAN with a U was up to 1.5 eV too narrow.", "r²SCAN+U+rVV10 can choose the wrong magnetic order, or give one to a crystal that really has none.", "With a U, an order of the d orbitals can distort a crystal far more than it really does."], "caution": "Some of these results are doubtful; see the notes after them.", "values": {"electron_mass_mₑ": 6.5, "electron_masses_by_direction_mₑ": {"normal to the ab plane": 4.3, "along a": 6.8, "along b": 12}, "electron_density_of_states_mass_mₑ": 5.7, "effective_density_of_conduction_states_at_300_K_per_cm3": 3.4e+20, "conduction_bottom_at": "near k = (0.33, 0.85, 0.35)", "distance_to_the_next_conduction_band_of_its_spin_eV": 0.03, "distance_to_the_conduction_bottom_of_the_other_spin_eV": 0.77, "hole_mass_mₑ": 7.5, "hole_masses_by_direction_mₑ": {"at 21° from c": 5.8, "along b": 6.1, "at 21° from the normal to the bc plane": 16}, "hole_density_of_states_mass_mₑ": 8.0, "effective_density_of_valence_states_at_300_K_per_cm3": 5.7e+20, "valence_top_at": "Γ", "distance_to_the_next_valence_band_of_its_spin_eV": 0.01, "distance_to_the_valence_top_of_the_other_spin_eV": 0.24}, "structure": {"cell": {"a": 7.403, "b": 12.861, "c": 7.264, "beta": 90.32}, "sites": [["In", "2a", 0, 0, 0], ["Ti", "2b", 0, 0.331, 0.5], ["Ti", "2b", 0, 0.6662, 0.5], ["I", "4c", 0.1298, 0.503, 0.7282], ["I", "4c", 0.1775, 0.8129, 0.7274], ["I", "4c", 0.1893, 0.181, 0.7293]], "relaxed_in": "r²SCAN+U+rVV10 (U = 1.4 eV on Ti)", "starting_structure": "a calculated one from the Alexandria database"}, "ground_state": {"method": "r²SCAN+U+rVV10", "program": "dft", "energy_above_hull_meV_per_atom": 54, "magnetic_order": "ferromagnetic", "kind_of_order_is_decided_in_this_method": false}, "notes_on_the_results": {"notes": ["HSE06 puts the conduction bottom at zone-boundary point k = (0.5, 0.5, −0.5), so the electrons' masses may differ from these.", "HSE06 puts the valence top near k = (0.33, 1, 0), so the holes' masses may differ from these.", "The remaining notes are on the crystal's structure and ground state.", "The crystal's relaxation began in space group P-31m with 9 atoms in the primitive cell, and didn't keep that symmetry.", "The magnetic order is undecided, since the lowest states are too close to rank with confidence.", "The gap depends on the order: in r²SCAN+U+rVV10 and on the same k-points, another state, with opposed spins and no net moment, has a gap that is 0.08 eV wider."], "on_the_method": {"known_error": "We have no test on magnets or on bands as narrow as its electrons' and holes', whose masses depend strongly on the functional and the U, and whose real carriers often hop as small polarons."}}, "run_times": {"this_property": ["r²SCAN+U+rVV10 single point with band energies, 6 runs (9 atoms, 120 k-points, spin-polarised): from 29 s (bands at 1 k-point) to 2.5 min (bands at 320 k-points) on 16 vCPUs (Intel Xeon), summing to 8.4 min.", "BoltzTraP2, band interpolation and Boltzmann transport (9 atoms, 6 bands, 559 irreducible k-points): 12 s on 4 vCPUs (AMD EPYC).", "Together these used 2.3 vCPU-hours."]}}